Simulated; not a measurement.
{"formula": "C8H3BrS3", "space_group": "P2_1/c", "property": "orbital make-up of the electronic states", "method": {"name": "r²SCAN+rVV10, with Löwdin's projections of the states", "program": "our DFT code", "known_error": "In our tests on 61 crystals, our DFT code and VASP agreed within 0.05 eV on a centre and 1 point on a share nine times in ten, but another choice of orbitals often changes a share by 10 to 60% of itself, and typically moves a centre by 0.1 eV, or by 0.3 for an early metal's d and 0.7 for a metal's p."}, "notes": ["Our DFT code projects the states on free atoms' orbitals, made orthogonal by Löwdin's method, and our own script averages over energy, so counts and shares are approximate.", "A shell's centre is the mean energy of the middle 80% of its filled states, over all its element's atoms, and its marks are the means around their 10% and 90% points. Its count includes its share of the bonds, so a formally empty shell has one too.", "Energies are from the valence-band top, and states are counted down to −12 eV, or −17 for C 2p, S 3p and Br 4p. A shell may have gaps between its marks, so its centre is a mean and needn't be a level. Weight in a distant band can pull a mark far out, and the centre too.", "The shares of the highest filled and the lowest empty state are means over any states that are degenerate with them. Those within 0.3 eV can differ, since a flatter band nearby can outweigh that state.", "The rest of the states lies in shells that aren't named, such as most elements' outer s, or in no orbital, as between the atoms.", "These states are calculated without spin–orbit coupling, which would split Br 4p.", "The remaining notes are on the crystal's structure and ground state.", "In a crystal of molecules, the gap in r²SCAN+rVV10 was typically 35 to 45% narrower than by G₀W₀ in our tests."], "values": {"filled_shells": {"C 2p": {"electrons_per_atom": 3.0, "centre_eV": null, "lower_mark_eV": null, "upper_mark_eV": -1.1}, "H 1s": {"electrons_per_atom": 0.6, "centre_eV": -7.16, "lower_mark_eV": -10.0, "upper_mark_eV": -4.9}, "S 3p": {"electrons_per_atom": 3.9, "centre_eV": -4.25, "lower_mark_eV": null, "upper_mark_eV": -1.0}, "Br 4p": {"electrons_per_atom": 5.0, "centre_eV": -3.33, "lower_mark_eV": -6.7, "upper_mark_eV": -1.8}}, "shares_within_0.3_eV_of_the_valence_band_top_percent": {"C 2p": 70, "S 3p": 27, "Br 4p": 1, "the rest": 2}, "shares_within_0.3_eV_of_the_conduction_band_bottom_percent": {"C 2p": 56, "S 3p": 22, "Br 4p": 5, "H 1s": 1, "the rest": 16}, "shares_of_the_highest_filled_state_percent": {"C 2p": 60, "S 3p": 38, "Br 4p": 1, "the rest": 1}, "shares_of_the_lowest_empty_state_percent": {"C 2p": 45, "S 3p": 21, "Br 4p": 10, "H 1s": 1, "the rest": 23}}, "structure": {"cell": {"a": 15.653, "b": 3.887, "c": 15.744, "beta": 116.57}, "sites": [["C", "4e", 0.0667, 0.1501, 0.3829], ["C", "4e", 0.1256, 0.205, 0.9685], ["C", "4e", 0.2181, 0.1119, 0.9777], ["C", "4e", 0.2282, 0.194, 0.8979], ["C", "4e", 0.2282, 0.5435, 0.6251], ["C", "4e", 0.2757, 0.5379, 0.5689], ["C", "4e", 0.3679, 0.6839, 0.618], ["C", "4e", 0.39, 0.7133, 0.2082], ["H", "4e", -0.0051, 0.0532, 0.3572], ["H", "4e", 0.2891, 0.158, 0.8841], ["H", "4e", 0.4544, 0.5937, 0.26], ["S", "4e", 0.1118, 0.1124, 0.0708], ["S", "4e", 0.1257, 0.1262, 0.3138], ["S", "4e", 0.2964, 0.7112, 0.7355], ["Br", "4e", 0.4506, 0.7421, 0.5613]], "relaxed_in": "r²SCAN+rVV10", "starting_structure": "a measured one from the Crystallography Open Database"}, "ground_state": {"method": "r²SCAN+rVV10", "program": "our DFT code", "energy_above_hull_meV_per_atom": 263, "magnetic_order": "none"}, "notes_on_the_results": {"notes": ["Part of C 2p lies far down, among the s bands, which pull its lower mark down to −12.5 eV, and can pull its centre too, which comes out at −5.92 eV, so neither is given as a value.", "Part of S 3p lies far down, among the s bands, which pull its lower mark down to −9.0 eV, so that isn't given as a value.", "The remaining notes are on the crystal's structure and ground state.", "Its volume ends 5% smaller than in the measured structure from which it began. The calculation leaves out thermal and zero-point expansion."]}, "run_times": {"this_property": ["Our DFT code, r²SCAN+rVV10 single point with density of states (60 atoms, 63 k-points, 224-point k-mesh for the density of states): 3.4 min on 16 vCPUs (Intel Xeon)."]}}